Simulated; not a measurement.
{"formula": "YZn5", "space_group": "P6/mmm", "property": "phonon-limited electrical resistivity", "method": {"name": "Harmonic phonons and their coupling to the electrons by linear response in r²SCAN, without spin–orbit coupling, and then the Boltzmann equation, whose result our own script scales to the converged plasma energy", "program": "our DFT code", "known_error": "In our tests it gave 0.35 to 1.6 times the measured resistivities of 37 compounds, and typically 0.85 times."}, "notes": ["The mesh of phonons stands for a supercell 12 Å wide. The electrons' smearing of 0.4 eV, with which the phonons were calculated, can hide a weak charge-density wave. For the sums over the Fermi surface, the phonons and their coupling were interpolated onto a much denser mesh.", "The resistivity that is given without an axis is the inverse of the conductivity's mean over directions, the mean free path is a mean too, and the plasma energy a root mean square.", "In our tests on 20 superconductors, λ in r²SCAN was typically 1.5 times the value inferred from experiment."], "caution": "Some of these results are doubtful; see the notes after them.", "structure": {"cell": {"a": 5.274, "c": 4.122}, "sites": [["Y", "1a", 0, 0, 0], ["Zn", "2c", "1/3", "2/3", 0], ["Zn", "3g", 0.5, 0, 0.5]], "relaxed_in": "r²SCAN", "starting_structure": "a calculated one from the Materials Project"}, "values": {"resistivity_300K_microohm_cm": 16, "resistivity_by_axis_300K_microohm_cm": {"a": 19, "c": 12}, "resistivity_rise_300K_percent_per_K": 0.35, "resistivity_77K_microohm_cm": 3.0, "resistivity_of_8nm_wire_along_best_of_three_axes_300K_microohm_cm": 22, "current_weighted_mean_free_path_300K_nm": 9.4, "drude_lifetime_300K_fs": 11, "electronic_thermal_conductivity_by_wiedemann_franz_300K_W_per_m_K": 46, "plasma_energy_eV": 5.4, "plasma_energy_by_axis_eV": {"a": 5.1, "c": 5.8}, "root_mean_square_fermi_speed_1e6_m_per_s": 0.8, "states_of_both_spins_at_fermi_level_per_eV_per_atom": 0.29, "electron_phonon_coupling_lambda": 0.4, "transport_electron_phonon_coupling": 0.4, "phonon_energy_below_which_half_of_the_transport_coupling_lies_meV": 12, "phonon_energy_below_which_half_of_the_resistivity_at_77K_lies_meV": 11}, "ground_state": {"method": "r²SCAN", "program": "our DFT code", "energy_above_hull_meV_per_atom": 0, "magnetic_order": "none"}, "repeats": [{"of": "the Boltzmann equation for a metal", "report": ["Resistivity: VASP repeated it on the same r²SCAN crystal, by moving atoms in a supercell of 162 atoms, 12.3 Å wide, and worked out the matrix elements between 600 points of the Fermi surface. From those, our own solver of the Boltzmann equation gives 15.8 μΩ cm. It is 18.7 in the plane of a and b, and 12.1 along c. By Ziman's formula it rises by 0.351% per K, and falls to 3 μΩ cm at 77 K. VASP's bands give a plasma energy of 5.36 eV, and so a lifetime of 10.8 fs. Scaled to that resistivity, our DFT code's mean free path would be 9.45 nm. The wire wasn't repeated.", "VASP took the crystal as our DFT code had relaxed it, so that structure is unchecked. The mean free path is our DFT code's own, scaled by the ratio of the two codes' resistivities. VASP's values come from a supercell of 162 atoms, 12.3 Å wide, with phonons that are interpolated plainly. The repeat's resistivity is from our own solver of the Boltzmann equation, on VASP's matrix elements."], "run_times": {"this_calculation": ["Our DFT code, r²SCAN DFPT electron–phonon coupling with its ground state and Boltzmann resistivity (6 atoms, 9×9×9 k-mesh, 3×3×3 q-mesh, 20×20×20 fine k- and q-mesh): 5.8 min on 60 vCPUs (Intel Xeon)."]}}], "notes_on_the_results": {"notes": ["In μΩ cm, the resistivity is 1207 times the transport coupling, λ_tr, over the square of the plasma energy in eV, times 0.97 for how fully 300 K excites the phonons, and times 0.98 for the rest: the current favours the states that scatter least, and the bands change within kT of the Fermi level. The rise with temperature and the value at 77 K are by Ziman's formula, which at 77 K lay 10 to 80% above the full Boltzmann equation in our tests.", "The wire is a square one along c, the best of three directions at right angles, whose walls scatter every electron diffusely. Wires in other directions may differ: in our two tests on cubic metals, they gave up to 7% more in NiAl, and about twice as much in ReO₃.", "The mean free path isn't scaled to the converged plasma energy, and its convergence with the mesh for the Fermi surface wasn't checked. With an eighth of the points on the mesh for the Fermi surface, the resistivity comes out 1% lower, and the wire's differs by 1%. The full mesh's density of states is within 3% of the converged one. The phonons' own mesh wasn't refined. The phonons were calculated directly at none of the wavevectors that would double the primitive cell, so an instability there could be missed."]}, "run_times": {"this_property": ["Our DFT code, r²SCAN single point, 2 runs (6 atoms): 5 s (150 k-points) and 10 s (1,200 k-points) on 4 vCPUs (Intel Xeon).", "Our DFT code, r²SCAN relaxation (6 atoms, 441 k-points, 4 steps): 7 s on 4 vCPUs (AMD EPYC).", "Our DFT code, r²SCAN DFPT electron–phonon coupling with its ground state, Boltzmann resistivity and Eliashberg equations (6 atoms, 9×9×9 k-mesh, 3×3×3 q-mesh, 20×20×20 fine k- and q-mesh): 4.2 min on 60 vCPUs (AMD EPYC).", "Together these used 4.2 vCPU-hours."]}}